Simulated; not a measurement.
{"formula": "CaRuRhP2", "space_group": "I-4m2", "property": "Mössbauer parameters", "of": {"nucleus": "99Ru"}, "method": {"name": "r²SCAN", "program": "dft", "known_error": "In our tests its isomer shifts missed 11 measured ones by 0.06 mm/s on average, of a range of 1.9."}, "notes": ["The parameters are for atoms at rest. Velocities are for the γ ray of 89.4 keV. The coupling is eQVzz, for the excited level's tabulated quadrupole moment Q of +231 mb (Stone, IAEA, INDC(NDS)-0833, 2021).", "The isomer shift is against Ru metal, from the density at the nucleus by a straight line that is fitted to the measured shifts of 11 sites. Four of those are complex ions, which we calculated in salts of our own choice. We haven't compared this nucleus's calculated couplings with measured ones."], "values": {"sites": {"Ru": {"isomer_shift_mm_per_s": -0.48, "quadrupole_coupling_mm_per_s": -0.18, "Vzz_1e21_V_per_m2": -2.3, "asymmetry": 0, "Vzz_axis": "along c"}}}, "structure": {"cell": {"a": 4.003, "c": 9.844}, "sites": [["Ca", "2a", 0, 0, 0], ["Ru", "2c", 0, 0.5, 0.25], ["Rh", "2d", 0, 0.5, 0.75], ["P", "4e", 0, 0, 0.3755]], "relaxed_in": "r²SCAN", "starting_structure": "a calculated one from the Open Quantum Materials Database"}, "ground_state": {"method": "r²SCAN", "program": "dft", "energy_above_hull_meV_per_atom": 19, "magnetic_order": "none"}, "notes_on_the_results": {"notes": ["By Löwdin's projections, Ru's d orbitals hold 7.53 electrons, and dxy + dx²−y² − (dxz + dyz)/2 − dz² is −0.19, with z along the axis of Vzz. These counts move charge from anions to cations, so they compare only between sites with like neighbours, and to about 0.03 electron. A positive imbalance makes Vzz more positive, but uneven p orbitals, which aren't counted, often outweigh it."]}, "run_times": {"this_property": ["r²SCAN single point with electric field gradients, 2 runs (5 atoms): 21 s (2,304 k-points) and 37 s (4,800 k-points) on 4 vCPUs (AMD EPYC).", "r²SCAN single point (5 atoms, 1,125 k-points): 13 s on 4 vCPUs (AMD EPYC).", "Together these used 4.7 vCPU-minutes."]}}